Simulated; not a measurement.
{"formula": "YSc3Pd2", "space_group": "Pmc2_1", "property": "relaxed structure and formation energy", "method": {"name": "r²SCAN", "program": "dft", "known_error": "On alloys and other crystals with few anions or none in our tests, it missed measured formation enthalpies by 0.05 eV per atom and volumes by 1.5% on average. Its competing phases and elements may have used any of our builds. Put on one zero, their energies agreed within 0.13 meV per atom in nine of ten, but about one magnetic run in fifty ended in another state."}, "notes": ["A learned potential took the relaxation's first steps, and DFT finished it. No distortion of lower symmetry was looked for, except any that an order of spins or orbitals brings, so the crystal may be unstable against one.", "The hull is built from a list of measured and predicted phases of these elements, in the same method. Most of those were relaxed by a learned potential and then loosely by DFT, which in a few left the potential's cell as it was.", "In our tests the cohesive energies of 22 transition metals missed by 0.4 eV per atom on average, and a compound carries its elements' errors in proportion.", "The states at the Fermi level are averaged over about 0.1 eV.", "A label such as Sc1 counts that element's sites, in the structure's order.", "The formation energy is relative to hcp Y (ferromagnetic in r²SCAN, unlike the real metal; the moments lower that metal by about 40 meV per Y atom), hcp Sc (ferromagnetic in r²SCAN, unlike the real metal; the moments lower that metal by about 40 meV per Sc atom) and fcc Pd (ferromagnetic in r²SCAN, unlike the real metal; the moments lower that metal by about 10 meV per Pd atom).", "Our list of phases has no other structure of this formula, so none was compared."], "values": {"formation_energy_eV_per_atom": -0.641, "energy_above_hull_meV_per_atom": 17, "cohesive_energy_eV_per_atom": 4.71, "band_gap_eV": 0.0, "states_at_fermi_level_per_eV_per_atom": 1.05, "unenhanced_sommerfeld_coefficient_mJ_per_K2_per_mol_of_atoms": 2.46, "density_g_per_cm3": 5.57, "volume_Å3_per_atom": 21.71, "magnetic_order": "none", "dimensions_of_bonding": 3, "is_polar": true, "nearest_neighbours_Å": {"Sc–Pd": 2.66, "Y–Pd": 2.79}, "neighbours": {"Y": "5 Pd (1 at 2.79, 2 at 3.01 and 2 at 3.41 Å), 6 Sc at 3.32 to 3.53 Å and 2 Y at 3.59 Å", "Sc1": "4 Pd (1 at 2.67, 1 at 2.71 and 2 at 2.84 Å), 6 Sc (2 at 3.23, 2 at 3.28 and 2 at 3.33 Å) and 2 Y at 3.32 and 3.53 Å", "Sc2": "4 Pd (1 at 2.66, 2 at 2.80 and 1 at 2.94 Å), 4 Sc (1 at 3.26, 2 at 3.28 and 1 at 3.35 Å) and 4 Y (2 at 3.33 and 2 at 3.39 Å)", "Sc3": "5 Pd (1 at 2.73, 2 at 3.01 and 2 at 3.35 Å) and 8 Sc at 3.23 to 3.58 Å", "Pd1": "8 Sc at 2.67 to 3.35 Å and 1 Y at 2.79 Å", "Pd2": "5 Sc at 2.66 to 2.94 Å and 4 Y (2 at 3.01 and 2 at 3.41 Å)"}, "lowest_mixture_of_other_formulas": [{"formula": "Sc2Pd", "space_group": "Fd-3m", "share_of_atoms": 0.5, "formation_energy_eV_per_atom": -0.662, "structure_is_from": "the Materials Project"}, {"formula": "YScPd", "space_group": "Pnma", "share_of_atoms": 0.5, "formation_energy_eV_per_atom": -0.655, "structure_is_by_analogy": true}], "energy_above_that_mixture_meV_per_atom": 17}, "structure": {"cell": {"a": 4.626, "b": 8.341, "c": 6.75}, "sites": [["Y", "2a", 0, 0.0741, 0], ["Sc", "2a", 0, 0.3363, 0.3706], ["Sc", "2b", 0.5, 0.183, 0.6576], ["Sc", "2b", 0.5, 0.4279, 0.0341], ["Pd", "2a", 0, 0.3505, 0.766], ["Pd", "2b", 0.5, 0.1588, 0.2647]], "relaxed_in": "r²SCAN", "before_relaxation": {"source": "a calculated one from the Alexandria database", "space_group": "Pmc2_1", "cell": {"a": 4.636, "b": 8.354, "c": 6.77}, "sites": [["Y", "2a", 0, 0.0724, 0], ["Sc", "2a", 0, 0.3341, 0.3716], ["Sc", "2b", 0.5, 0.1838, 0.6607], ["Sc", "2b", 0.5, 0.4288, 0.0362], ["Pd", "2a", 0, 0.3526, 0.7678], ["Pd", "2b", 0.5, 0.1569, 0.2658]]}}, "notes_on_the_results": {"notes": ["The relaxed crystal is itself among the listed phases, one from Alexandria.", "No lower state came from starting with parallel or opposed spins."]}, "run_times": {"relaxation_and_ground_state": ["The learned potential PET-MAD, first guess at the structure, which DFT may not use (12 atoms): 13 s on 4 vCPUs (Intel Xeon).", "r²SCAN single point, 14 runs (12 atoms): from 19 s (120 k-points, light settings) to 62 s (120 k-points, spin-polarised, light settings) on 4 vCPUs (AMD EPYC), summing to 11 min.", "r²SCAN single point, 7 runs (12 atoms): from 14 s (360 k-points) to 23 s (120 k-points, spin-polarised, light settings) on 16 vCPUs (AMD EPYC), summing to 2.0 min.", "r²SCAN relaxation (12 atoms, 144 k-points, 5 steps): 17 s on 16 vCPUs (AMD EPYC).", "r²SCAN single point with band energies (12 atoms, 168 k-points, bands at 170 k-points): 27 s on 16 vCPUs (AMD EPYC).", "Together these used 88 vCPU-minutes."]}}